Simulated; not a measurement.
{"material": "amorphous Ga₇₂In₁₅Sn₁₃ oxide", "family": "amorphous oxide semiconductors", "design": {"base": "Ga", "second": "In", "second_percent": 15, "third": "Sn", "third_percent": 13, "fourth": null, "fourth_percent": 0}, "nominal_atomic_percent": {"Ga": 28.07, "In": 5.85, "O": 61.01, "Sn": 5.07}, "method": "One cell of this glass, which learned potentials quenched from the melt and DFT then relaxed. One cell's values scatter about the glass's. Springs kept the hot anions from pairing. So fast a quench leaves more disorder than a real glass has, and the composition may really crystallise or unmix. VASP then calculated the cells in r²SCAN+rVV10 at one k-point, without spin. A cell counts as relaxed if no force is over 0.15 eV/Å. A learned potential proposes how the ions follow a strain or a field, and directions in which it slides are pinned. That can leave one cell's modulus a fifth too high. The moduli are Voigt's averages, an upper bound. Neighbours are counted within 1.32 times the cation's usual distance to its three nearest anions, and their means are over the cations. The mean bond length averages each kind of bond's median. The formation energy is from the elements' crystals and molecules, whose runs had their own cutoff and k-meshes, with no correction. The electrons' responses are plain r²SCAN's. The spectrum is of independent electrons on a finer mesh, with the empty bands raised by HSE06's shift. Tauc's line is fitted where α is 30,000 to 200,000 per cm, and no gap is given where it ends well below the cells' lowest transitions. The index is at 633 nm, from ε∞ in a finite field, with that spectrum's dispersion.", "check_against_measurements": {"summary": "Against measurements on dense films and bulk glasses of oxides and oxynitrides, this method's mean error, and its root-mean-square error in a change, were: density 1% low and 5% (45 cases); Young's modulus 18% low and 21% (29 cases); index 1% high and 3% (34 cases); dielectric constant κ 3% low and 37% (76 cases); Tauc gap 13% low and 23% (31 cases, and 1 with no value). Over amorphous materials of all sorts, they were 1% high and 2% for 50 bond lengths, and 1% high and 13% for 53 coordination numbers. No formation energy or thermal conductivity was compared.", "properties": {"density": {"bar": "met", "least_change_taken_as_resolved": "12%"}, "Young's modulus": {"bar": "missed, with an error in a change of 21% (23% among films), against a bar of 11% and 64% for predicting no change", "least_change_taken_as_resolved": "26%"}, "refractive index": {"bar": "missed, with an error in a change of 4.1% among films, against a bar of 3.5% and 19% for predicting no change", "least_change_taken_as_resolved": "7%"}, "dielectric constant κ": {"bar": "missed, with an error in a change of 37% (45% among films), against a bar of 15% and 90% for predicting no change", "least_change_taken_as_resolved": "57%"}, "mean bond length": {"bar": "missed, with an error in a change of 2.7% among films, against a bar of 2% and 22% for predicting no change", "least_change_taken_as_resolved": "4%"}, "mean coordination number": {"bar": "missed, with an error in a change of 13% (15% among films), against a bar of 10% and 69% for predicting no change", "least_change_taken_as_resolved": "17%"}}}, "atoms_in_the_cell": {"Ga": 28, "In": 6, "O": 61, "Sn": 5}, "density_g_per_cm3": 5.833, "youngs_modulus_gpa": 123.148, "mean_coordination": 4.974, "mean_bond_length_angstrom": 1.968, "formation_energy_ev_per_atom": -1.95, "bulk_modulus_gpa": 106.396, "shear_modulus_gpa": 47.108, "failures": [], "structure_from_the_learned_potential": {"cubic_cell_side_angstrom": 10.656, "positions_angstrom": {"Ga": [[8.109, 4.051, 0.221], [1.035, 3.914, 6.782], [10.598, 1.007, 6.682], [0.267, 8.112, 8.804], [8.814, 7.013, 10.634], [9.777, 8.533, 3.077], [1.296, 7.055, 1.141], [6.034, 1.516, 6.178], [6.933, 3.014, 3.345], [4.244, 2.056, 1.424], [8.137, 9.676, 5.231], [8.58, 10.424, 8.368], [3.256, 7.842, 7.847], [8.761, 3.652, 5.601], [7.237, 1.037, 1.253], [6.163, 8.265, 6.954], [9.838, 9.928, 0.493], [3.177, 1.827, 7.59], [10.218, 4.986, 8.77], [1.017, 8.726, 5.822], [1.36, 3.555, 1.54], [5.282, 10.363, 8.747], [5.6, 0.021, 3.524], [9.437, 5.496, 2.898], [1.301, 5.436, 4.18], [7.322, 5.515, 8.02], [9.333, 7.011, 5.911], [5.37, 7.467, 9.808]], "In": [[10.049, 1.485, 3.312], [2.75, 9.994, 10.317], [3.059, 2.429, 4.365], [2.876, 4.728, 9.645], [6.547, 5.94, 4.519], [4.169, 5.231, 2.181]], "O": [[8.808, 5.486, 1.072], [6.192, 6.898, 8.222], [2.403, 5.568, 0.932], [5.187, 7.207, 2.795], [10.268, 5.789, 4.872], [4.146, 1.749, 5.988], [10.573, 10.126, 2.372], [3.662, 0.699, 8.925], [7.805, 5.399, 6.231], [3.019, 3.283, 2.441], [0.043, 7.016, 2.511], [6.221, 10.088, 1.865], [2.183, 8.666, 1.275], [1.631, 3.106, 10.396], [9.979, 8.593, 4.927], [0.148, 6.919, 10.28], [1.558, 1.111, 3.799], [6.36, 10.568, 5.237], [1.795, 8.646, 4.062], [7.767, 8.05, 6.084], [9.48, 9.094, 9.379], [6.937, 9.61, 8.316], [4.013, 9.753, 3.72], [8.846, 8.459, 1.185], [0.467, 4.501, 2.817], [7.991, 6.778, 3.282], [6.94, 4.188, 9.297], [6.766, 7.173, 0.324], [5.625, 4.427, 3.465], [9.774, 1.24, 8.422], [7.152, 3.014, 1.315], [1.174, 10.344, 6.567], [3.087, 0.606, 1.354], [5.134, 1.793, 3.128], [6.108, 1.441, 8.038], [5.607, 1.32, 0.14], [8.896, 0.022, 6.523], [8.069, 9.323, 3.445], [7.91, 1.362, 3.049], [4.747, 9.16, 10.113], [8.807, 6.172, 8.918], [9.872, 4.109, 7.094], [2.9, 6.15, 3.647], [9.621, 3.647, 9.898], [4.479, 3.746, 0.366], [8.651, 0.67, 0.115], [10.65, 7.513, 7.119], [2.562, 7.57, 6.174], [4.575, 9.106, 7.409], [10.024, 2.213, 5.285], [7.019, 2.825, 5.414], [10.587, 2.303, 1.501], [3.964, 3.433, 8.309], [1.42, 2.219, 7.366], [3.809, 6.601, 9.184], [5.28, 7.254, 5.519], [2.029, 4.087, 5.28], [0.731, 0.078, 10.454], [1.98, 8.676, 8.861], [8.447, 4.129, 3.782], [1.322, 5.083, 8.246]], "Sn": [[3.696, 7.842, 4.413], [10.611, 1.899, 10.143], [5.486, 2.805, 9.446], [2.099, 10.131, 2.75], [6.901, 8.169, 2.126]]}}, "structure_relaxed_by_dft": {"cubic_cell_side_angstrom": 10.623, "positions_angstrom": {"Ga": [[8.146, 4.015, 0.207], [1.025, 3.914, 6.764], [10.537, 1.006, 6.675], [0.263, 8.113, 8.771], [8.764, 7.016, 10.577], [9.739, 8.509, 3.062], [1.277, 7.007, 1.124], [6.021, 1.487, 6.178], [6.905, 2.981, 3.332], [4.225, 2.052, 1.421], [8.129, 9.638, 5.243], [8.511, 10.44, 8.44], [3.238, 7.802, 7.823], [8.735, 3.65, 5.596], [7.2, 1.01, 1.238], [6.132, 8.26, 6.94], [9.799, 9.931, 0.502], [3.163, 1.82, 7.571], [10.23, 5.084, 8.755], [1.007, 8.698, 5.819], [1.387, 3.58, 1.503], [5.261, 10.333, 8.765], [5.599, 10.619, 3.523], [9.401, 5.462, 2.883], [1.292, 5.426, 4.163], [7.286, 5.488, 7.979], [9.292, 6.973, 5.903], [5.353, 7.443, 9.777]], "In": [[10.025, 1.581, 3.279], [2.741, 9.956, 10.3], [3.059, 2.437, 4.357], [2.902, 4.707, 9.583], [6.496, 5.926, 4.515], [4.17, 5.213, 2.148]], "O": [[8.786, 5.48, 1.058], [6.105, 6.837, 8.167], [2.341, 5.48, 0.929], [5.151, 7.179, 2.747], [10.214, 5.755, 4.851], [4.131, 1.723, 5.972], [10.524, 10.126, 2.366], [3.639, 0.709, 8.921], [7.758, 5.366, 6.185], [3.032, 3.277, 2.435], [0.055, 6.97, 2.523], [6.19, 10.037, 1.844], [2.133, 8.635, 1.271], [1.761, 3.044, 10.341], [9.929, 8.583, 4.92], [0.148, 6.841, 10.205], [1.539, 1.141, 3.79], [6.33, 10.495, 5.256], [1.759, 8.627, 4.047], [7.741, 8.008, 6.092], [9.432, 9.042, 9.378], [6.902, 9.536, 8.34], [3.985, 9.728, 3.709], [8.834, 8.428, 1.207], [0.455, 4.43, 2.832], [7.951, 6.732, 3.275], [6.974, 4.137, 9.249], [6.758, 7.147, 0.31], [5.604, 4.407, 3.453], [9.725, 1.292, 8.403], [7.143, 2.988, 1.281], [1.169, 10.324, 6.568], [3.054, 0.609, 1.358], [5.148, 1.78, 3.118], [6.128, 1.417, 8.043], [5.554, 1.299, 0.141], [8.842, 0.026, 6.563], [8.0, 9.275, 3.455], [7.905, 1.332, 3.023], [4.724, 9.127, 10.128], [8.747, 6.2, 8.856], [9.835, 4.147, 7.092], [2.89, 6.136, 3.6], [9.702, 3.697, 9.872], [4.5, 3.776, 0.363], [8.534, 0.603, 0.023], [0.004, 7.467, 7.099], [2.552, 7.524, 6.142], [4.534, 9.097, 7.404], [10.008, 2.223, 5.286], [6.999, 2.799, 5.399], [10.565, 2.308, 1.419], [4.005, 3.428, 8.254], [1.394, 2.228, 7.415], [3.767, 6.591, 9.208], [5.256, 7.277, 5.478], [2.044, 4.085, 5.269], [0.729, 0.08, 10.386], [1.974, 8.664, 8.831], [8.452, 4.051, 3.741], [1.37, 5.101, 8.198]], "Sn": [[3.663, 7.826, 4.381], [0.08, 1.936, 10.025], [5.496, 2.798, 9.43], [2.063, 10.121, 2.748], [6.877, 8.129, 2.114]]}}, "run_times": ["melt and quench on the learned potential PET-MAD-S 1.6 (with VASP's single points, to correct its pressure), 6 runs (100 atoms): 3,820 to 6,636 s each on 16 vCPUs (AMD EPYC).", "r²SCAN+rVV10 relaxation in VASP, 6 runs (100 atoms): 1,534 to 4,257 s each on 16 vCPUs (AMD EPYC, Intel Xeon).", "r²SCAN response to a field in VASP, 4 runs (100 atoms): 2,591 to 5,841 s each on 16 vCPUs (AMD EPYC).", "r²SCAN+rVV10 force constants in VASP, 4 runs (100 atoms): 1,439 to 6,434 s each on 16 vCPUs (AMD EPYC, Intel Xeon).", "r²SCAN+rVV10 elastic constants in VASP, with no result: 3,474 s on 16 vCPUs (Intel Xeon).", "HSE06 levels in VASP, 4 runs (100 atoms): 283 to 532 s each on 16 vCPUs (AMD EPYC).", "r²SCAN optical spectrum in VASP, 4 runs (100 atoms): 1,200 to 2,539 s each on 16 vCPUs (AMD EPYC, Intel Xeon).", "r²SCAN+rVV10 elastic constants in VASP, 5 runs (100 atoms): 2,093 to 3,984 s each on 16 vCPUs (AMD EPYC, Intel Xeon)."]}